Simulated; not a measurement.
{"formula": "CrPSe2S2", "space_group": "C2/m", "property": "magnetic ground state among collinear orders", "method": {"name": "r²SCAN+rVV10", "program": "dft", "known_error": "On insulators without a U in our tests, it told rightly whether a magnet has a net moment or is an antiferromagnet in 124 of 135, missed measured ordered moments by 0.4 μB on average, and gave an order to 9 of 22 that really have none. Its competing phases and elements may have used any of our builds. Put on one zero, their energies agreed within 0.13 meV per atom in nine of ten, but about one magnetic run in fifty ended in another state."}, "notes": ["The moments are spins alone, and a site's is that within a sphere whose radius is about 0.4 of its atom's shortest bond.", "A label such as S1 counts that element's sites, in the structure's order.", "Without a U, the gap in r²SCAN+rVV10 of a compound with moments on an open d shell can be several times too narrow."], "caution": "Some of these results are doubtful; see the notes after them.", "structure": {"cell": {"a": 11.099, "b": 7.341, "c": 6.447, "beta": 91.85}, "sites": [["Cr", "4g", 0, 0.2468, 0], ["P", "4i", 0.2056, 0, 0.8374], ["Se", "8j", 0.1331, 0.2459, 0.6927], ["S", "4i", 0.1278, 0, 0.1295], ["S", "4i", 0.394, 0, 0.8208]], "relaxed_in": "r²SCAN+rVV10", "starting_structure": "a calculated one, made by putting other elements into a structure from the Materials Project or the Crystallography Open Database and relaxing it with the learned potential PET-OMat"}, "values": {"magnetic_order": "antiferromagnetic", "kind_of_order_is_decided_in_this_method": true, "net_moment_μB_per_formula_unit": 0.0, "site_moments_μB": {"Cr": [2.77, -2.77], "S1": [0.05, -0.05]}, "list_of_orders": [{"order": "the ground state's order (spins opposed in none of the Cr–Cr pairs at 3.62 Å, none at 3.72 Å, none at 5.55 Å and all at 6.45 Å)", "energy_meV_per_magnetic_atom": -2.1}, {"order": "parallel spins", "energy_meV_per_magnetic_atom": 0}, {"order": "spins opposed in none of the Cr–Cr pairs at 3.62 Å, none at 3.72 Å, half at 5.55 Å and none at 6.45 Å", "energy_meV_per_magnetic_atom": 3.1}, {"order": "spins opposed in none of the Cr–Cr pairs at 3.62 Å, none at 3.72 Å, all at 5.55 Å and none at 6.45 Å", "energy_meV_per_magnetic_atom": 7.0}, {"order": "spins opposed in all of the Cr–Cr pairs at 3.62 Å, none at 3.72 Å, half at 5.55 Å and none at 6.45 Å", "energy_meV_per_magnetic_atom": 16.5}]}, "ground_state": {"method": "r²SCAN+rVV10", "program": "dft", "energy_above_hull_meV_per_atom": 22}, "notes_on_the_results": {"notes": ["By their coarse meshes of k-points, the list's energies can be several meV off.", "The crystal lies 22 meV per atom above another structure of this formula, one from OQMD in space group C2/m too but with its atoms arranged differently.", "Spins are parallel out to 5.55 Å, and opposed in all of the Cr–Cr pairs at 6.45 Å and in none at 6.65 Å. The spins form alternating (001) layers, 6.4 Å apart.", "This is the lowest state found from 19 collinear starts. The list's distances and energies, per Cr, are from rougher runs with fewer k-points, on the structure relaxed from parallel spins. With the full k-points, and relaxed only where that promised a gain, this state lies 2.1 meV per Cr below parallel spins. Relaxing this order promised next to no gain, so its structure is the one to which the parallel start relaxed. The list leaves out further states, from +8.8 up."]}}